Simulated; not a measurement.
{"formula": "NiSb2O6", "space_group": "P4_2/mnm", "property": "dielectric response", "method": {"name": "r²SCAN+U (U = 2.4 eV on Ni) finite displacements for the vibrations and the Born charges, by forces and Berry phases, and HSE06 perturbation theory for the electronic permittivity, at 0 K, in its magnetic order and averaged over that order's domains", "program": "dft", "known_error": "In our tests of this method on magnetic insulators in which HSE06 gave a value, most of them with a U, the electronic permittivity was typically 5% from the measured one (12 crystals, whose mean errors reached 10%), and the static one typically 7% (15, many measured at room temperature, whose mean errors reached 21%)."}, "notes": ["The indices and the reflectance, at normal incidence, hold well below the gap and above the vibrations, and the polarisability is by Clausius and Mossotti's relation. A single permittivity is a mean over directions, and the single index and the reflectance follow from the mean electronic permittivity. The principal indices are listed lowest first, and the birefringence is their spread.", "Tensors have x along a and y in the plane of a and b, and a Born tensor is that of the atom at its site's listed position, with a row for each direction of the field. An element's sites are numbered in the structure's order.", "The listed frequencies are harmonic, at Γ and transverse, with each degenerate set given once. Stability away from Γ wasn't calculated.", "The values leave out spin–orbit coupling.", "The remaining notes are on the crystal's structure and ground state.", "In our tests on oxides of divalent Mn or Ni, the gap in r²SCAN with a U was mostly too narrow, by up to 1.8 eV.", "r²SCAN+U can choose the wrong magnetic order, or give one to a crystal that really has none."], "caution": "Some of these results are doubtful; see the notes after them.", "values": {"static_permittivity": 9.94, "electronic_permittivity": 4.09, "ionic_permittivity": 5.85, "refractive_index": 2.02, "principal_refractive_indices": [1.988, 1.988, 2.088], "birefringence": 0.1, "reflectance_below_the_gap": 0.114, "electronic_polarisability_Å3_per_formula_unit": 12.2, "static_permittivity_tensor": [[10.4, 0, 0], [0, 10.4, 0], [0, 0, 8.93]], "electronic_permittivity_tensor": [[3.95, 0, 0], [0, 3.95, 0], [0, 0, 4.36]], "born_charges_e": [{"site": "Ni", "mean": 2.12, "tensor": [[2.02, 0.34, 0], [0.34, 2.02, 0], [0, 0, 2.3]]}, {"site": "Sb", "mean": 4.96, "tensor": [[4.85, 0.57, 0], [0.57, 4.85, 0], [0, 0, 5.18]]}, {"site": "O1", "mean": -1.93, "tensor": [[-1.68, -0.46, 0], [-0.46, -1.68, 0], [0, 0, -2.42]]}, {"site": "O2", "mean": -2.04, "tensor": [[-2.09, -0.81, 0.25], [-0.81, -2.09, 0.25], [0.16, 0.16, -1.96]]}], "infrared_active_frequencies_cm-1": [158, 227, 266, 283, 291, 312, 476, 499, 578, 613, 658, 780], "permittivity_that_each_adds": [0.07, 0.0, 2.02, 0.17, 0.0, 0.95, 1.41, 0.08, 0.28, 0.09, 0.75, 0.02], "other_optical_frequencies_cm-1": [111, 116, 178, 196, 231, 246, 255, 272, 280, 315, 316, 378, 395, 471, 518, 530, 561, 605, 644, 661, 662, 686, 716, 725, 797], "highest_polar_longitudinal_frequency_cm-1": 792}, "structure": {"cell": {"a": 4.661, "c": 9.256}, "sites": [["Ni", "2a", 0, 0, 0], ["Sb", "4e", 0, 0, 0.3323], ["O", "4f", 0.3097, 0.3097, 0], ["O", "8j", 0.302, 0.302, 0.3284]], "relaxed_in": "r²SCAN+U (U = 2.4 eV on Ni)", "starting_structure": "a calculated one from the Materials Project"}, "ground_state": {"method": "r²SCAN+U", "program": "dft", "energy_above_hull_meV_per_atom": 0, "magnetic_order": "antiferromagnetic"}, "notes_on_the_results": {"notes": ["Perturbation theory here doesn't take r²SCAN with spin, so the electronic permittivity is HSE06's, on the same structure. The field's k-mesh was a little too coarse. So HSE06's response is corrected by half of the change that PBEsol+U shows from that mesh to a converged one, since HSE06's electronic permittivity changed by about that share in our tests. Uncorrected, the mean electronic permittivity is 4.05.", "Of the 5.85 that the ions add to the mean permittivity, 2.02 comes from the vibration at 266 cm⁻¹ (kinetic energy 68% O, 17% Sb and 15% Ni), 1.41 from that at 476 cm⁻¹ (77% O and 19% Sb) and 0.95 from that at 312 cm⁻¹ (44% Sb, 44% O and 13% Ni). The polar vibrations' mean frequency, weighted by what each adds and taken over inverse squares, is 340 cm⁻¹. That leaves out those under 266 cm⁻¹, which together add only 0.07.", "The lowest optical vibration's kinetic energy is 89% Sb and 11% O, and the highest one's 97% O.", "The structure's symmetry forbids piezoelectricity.", "A comparison in PBEsol, with a U of 6.2 eV on Ni, on the crystal relaxed again, gave no result. One of its runs stopped before its end. That relaxation, and any run in PBEsol with phonons or Berry phases, count in this record's times, but not in its values."]}, "run_times": {"this_property": ["r²SCAN+U finite-difference Γ-point phonons with their ground state (36 atoms, 32 k-points, spin-polarised): 49 min on 16 vCPUs (AMD EPYC).", "r²SCAN+U single point with Berry-phase polarisation, 31 runs (36 atoms, 112 k-points, spin-polarised): 2.9 to 12 min each on 16 vCPUs, summing to 3.1 h.", "HSE06 single point (36 atoms, 12 k-points, spin-polarised): 61 s on 16 vCPUs (AMD EPYC).", "HSE06 DFPT permittivity and Born charges with their ground state (36 atoms, 12 k-points, spin-polarised): 34 min on 32 vCPUs (AMD EPYC).", "PBEsol+U single point (36 atoms, 24 k-points, spin-polarised): 25 s on 4 vCPUs (AMD EPYC).", "PBEsol+U single point, 2 runs (36 atoms, 90 k-points, spin-polarised): 25 to 26 s each on 16 vCPUs (AMD EPYC).", "PBEsol+U single point with band energies, 4 runs (36 atoms, 90 k-points, spin-polarised): from 29 s (bands at 4 k-points) to 70 s (bands at 52 k-points) on 16 vCPUs (AMD EPYC), summing to 3.1 min.", "PBEsol+U DFPT permittivity and Born charges with their ground state (36 atoms, 12 k-points, spin-polarised): 3.2 min on 16 vCPUs (AMD EPYC).", "PBEsol+U DFPT permittivity and Born charges with their ground state (36 atoms, 72 k-points, 288-point k-mesh for the field's response in a reduced basis, spin-polarised): 9.6 min on 32 vCPUs (AMD EPYC).", "PBEsol+U relaxation (36 atoms, 24 k-points, spin-polarised, 6 steps): 23 s on 16 vCPUs (AMD EPYC).", "PBEsol+U DFPT Γ-point phonons, permittivity and Born charges with their ground state, unfinished (36 atoms, 72 k-points, spin-polarised): 4.2 h on 16 vCPUs (AMD EPYC).", "Together these used 155 vCPU-hours."]}}